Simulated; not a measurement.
{"formula": "Ta4Ir5Sb5", "space_group": "I-4", "property": "electronic permittivity and Born charges", "method": {"name": "HSE06 perturbation theory, with the ions held, on the structure from r²SCAN", "program": "dft", "known_error": "In our tests of HSE06 on 19 crystals without moments, the electronic permittivity was typically 2% from the measured one, and at worst 35% too low."}, "notes": ["The indices and the reflectance, at normal incidence, hold well below the gap and above the vibrations, and the polarisability is by Clausius and Mossotti's relation. A single permittivity is a mean over directions, and the single index and the reflectance follow from the mean electronic permittivity. The principal indices are listed lowest first, and the birefringence is their spread.", "Tensors have x along a and y in the plane of a and b, and a Born tensor is that of the atom at its site's listed position, with a row for each direction of the field. An element's sites are numbered in the structure's order.", "The structure's stability wasn't tested in HSE06.", "The values leave out spin–orbit coupling."], "caution": "Some of these results are doubtful; see the notes after them.", "structure": {"cell": {"a": 9.732, "c": 6.221}, "sites": [["Ta", "8g", 0.0974, 0.1983, 0.2538], ["Ir", "2a", 0, 0, 0], ["Ir", "8g", 0.1089, 0.715, 0.4758], ["Sb", "2c", 0, 0.5, 0.25], ["Sb", "8g", 0.089, 0.2185, 0.7572]], "relaxed_in": "r²SCAN", "starting_structure": "a calculated one from the Open Quantum Materials Database"}, "values": {"electronic_permittivity": 14.9, "refractive_index": 3.86, "principal_refractive_indices": [3.849, 3.849, 3.87], "birefringence": 0.021, "reflectance_below_the_gap": 0.346, "electronic_polarisability_Å3_per_formula_unit": 57.8, "electronic_permittivity_tensor": [[14.8, 0, 0], [0, 14.8, 0], [0, 0, 15.0]], "born_charges_e": [{"site": "Ta", "mean": 3.93, "tensor": [[3.9, 0.13, -0.08], [0.22, 4.01, -0.33], [0.14, 0.06, 3.86]]}, {"site": "Ir1", "mean": -5.84, "tensor": [[-5.68, -0.83, 0], [0.83, -5.68, 0], [0, 0, -6.16]]}, {"site": "Ir2", "mean": -5.37, "tensor": [[-5.61, 0.5, -0.43], [-0.07, -5.25, -0.81], [-0.03, -0.1, -5.25]]}, {"site": "Sb1", "mean": 2.01, "tensor": [[1.99, 0.01, 0], [-0.01, 1.99, 0], [0, 0, 2.06]]}, {"site": "Sb2", "mean": 2.4, "tensor": [[2.45, -0.13, -0.02], [-0.06, 2.33, 0.18], [-0.07, 0.13, 2.42]]}]}, "ground_state": {"method": "r²SCAN", "program": "dft", "energy_above_hull_meV_per_atom": 0, "magnetic_order": "none"}, "notes_on_the_results": {"notes": ["Where the gap without exact exchange is narrow or closed, as it is here, HSE06's electronic permittivity can be far off.", "The remaining notes are on the crystal's structure and ground state.", "Without spin–orbit coupling, a narrow gap in r²SCAN of a compound of Sb, Te, Hg or Tl can be too wide as well as too narrow."]}, "run_times": {"this_property": ["HSE06 single point (14 atoms, 3×3×3 k-mesh): 41 s on 16 vCPUs (Intel Xeon).", "HSE06 DFPT permittivity and Born charges with their ground state (14 atoms, 3×3×3 k-mesh, further k-points of its own for the field's response): 2.7 min on 32 vCPUs (Intel Xeon).", "Together these used 97 vCPU-minutes."]}}